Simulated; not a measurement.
{"formula": "MnGa2MoO6", "space_group": "C2/c", "property": "magnetic ordering temperature, exchange couplings and magnons", "method": {"name": "r²SCAN+U (U = 1.7 eV on Mn and 2.7 eV on Mo) fit to collinear orders' energies, with a classical Monte Carlo", "program": "The DFT code and UppASD 6.0.2", "known_error": "On oxides and fluorides with a U it was mostly too low, and came within a quarter of the measured ordering temperature for 7 of 9 in our first test but only 1 of 11 in a second, where it gave 0.1 to 2 times the measured one, and it was far too high for a ferromagnetic iodide."}, "notes": ["These values belong to the calculated collinear order, which may well not be the real one, and another order would have others.", "The couplings are from the energies of collinear orders, with the relaxed crystal held. 24 runs were made, in cells of up to 40 atoms. The k-meshes have 24 to 48 points.", "The magnons are from linear spin-wave theory without anisotropy.", "The Curie–Weiss temperature is much rougher than an ordering temperature, and can have the wrong sign where couplings compete.", "A coupling's neighbours are the number of such pairs that an atom of its first site has, on average.", "With a U the couplings and magnons may still be too strong. Classical spins order too low, which can hide that in the temperature.", "The remaining notes are on the crystal's structure and ground state.", "The gap in r²SCAN+U may be too narrow, but a U on Mo or W can also open a gap in a crystal that is really a metal.", "r²SCAN+U can choose the wrong magnetic order, or give one to a crystal that really has none."], "caution": "Some of these results are doubtful; see the notes after them.", "structure": {"cell": {"a": 9.718, "b": 9.221, "c": 5.307, "beta": 99.38}, "sites": [["Mn", "4e", 0, 0.086, 0.25], ["Ga", "8f", 0.1902, 0.407, 0.3017], ["Mo", "4e", 0, 0.7288, 0.25], ["O", "8f", 0.1081, 0.2613, 0.0984], ["O", "8f", 0.118, 0.1021, 0.6354], ["O", "8f", 0.1359, 0.4219, 0.623]], "relaxed_in": "r²SCAN+U (U = 1.7 eV on Mn and 2.7 eV on Mo)", "starting_structure": "a calculated one from the Alexandria database"}, "values": {"neel_temperature_K": 18, "mean_field_temperature_K": 64, "curie_weiss_temperature_K": -59, "model_keeps_the_order": true, "magnon_bandwidth_meV": 7.2, "fastest_magnon_speed_km_per_s": 2.0, "slowest_magnon_speed_km_per_s": 1.2, "mean_spins_with_what_they_induce_μB": {"Mn": 5.0, "Mo": 2.0}, "chief_couplings": [{"pair": "Mn–Mn", "distance_Å": 3.09, "neighbours": 2, "spins": "opposed", "J_meV": -8.3}, {"pair": "Mn–Mn", "distance_Å": 5.31, "neighbours": 2, "spins": "parallel", "J_meV": -0.42}, {"pair": "Mn–Mn", "distance_Å": 5.97, "neighbours": 2, "spins": "opposed", "J_meV": -0.29}, {"pair": "Mn–Mo", "distance_Å": 3.29, "neighbours": 1, "spins": "parallel", "J_meV": 1.9}, {"pair": "Mn–Mo", "distance_Å": 5.91, "neighbours": 2, "spins": "opposed", "J_meV": 0.09}, {"pair": "Mn–Mo", "distance_Å": 5.93, "neighbours": 1, "spins": "parallel", "J_meV": -0.19}, {"pair": "Mn–Mo", "distance_Å": 6.58, "neighbours": 2, "spins": "opposed", "J_meV": -0.1}, {"pair": "Mo–Mo", "distance_Å": 4.98, "neighbours": 2, "spins": "opposed", "J_meV": -0.5}, {"pair": "Mo–Mo", "distance_Å": 5.16, "neighbours": 2, "spins": "opposed", "J_meV": -0.8}, {"pair": "Mo–Mo", "distance_Å": 5.31, "neighbours": 2, "spins": "parallel", "J_meV": -1.1}, {"pair": "Mo–Mo", "distance_Å": 5.92, "neighbours": 2, "spins": "opposed", "J_meV": -0.8}]}, "ground_state": {"method": "r²SCAN+U", "program": "dft", "energy_above_hull_meV_per_atom": 56, "magnetic_order": "antiferromagnetic"}, "notes_on_the_results": {"notes": ["They are fitted to E = −Σ J e·e over pairs of unit vectors, so a positive J favours parallel spins. There are 16 couplings, out to 6.6 Å, which take in those of longer bonds. Of the couplings, 5 are too small to tell from none, and taken as none. The fit misses the energies by 0.10 meV per spin, where those energies span 12 meV per spin.", "All of one atom's couplings add up to: Mn +18.1, Mo +3.93 meV. In such a sum each counts as positive where it favours this order. In the model, parallel spins lie 11 meV per spin above this order, with the structure held.", "In the model this order is stable against every small turn, so no spiral, canting or other order lies lower.", "Near its ordering temperature its more weakly coupled spins have lost most of their order, which loosens the ties among the rest. So that temperature is from a second Monte Carlo, on a larger sample that is shaped for the stiffness left there. It is only an estimate, and may be the temperature at which the order spreads across one of that sample's layers.", "With the same couplings, quantum spins that all had one S would have mean-field and Curie–Weiss temperatures (S + 1)/S times as large as these classical ones. But the model's moments differ in size, and if the real spins do too, no such factor holds.", "The remaining notes are on the crystal's structure and ground state.", "In rougher runs, whose k-points may differ, another magnetic order lies only 1.7 meV per Mn or Mo atom above the one that is given, and has a gap in r²SCAN+U that is about 0.4 eV narrower."]}, "run_times": {"this_property": ["r²SCAN+U single point, 5 runs (20 atoms, 48 k-points, spin-polarised): 26 to 43 s each on 4 vCPUs (AMD EPYC), summing to 3.0 min.", "r²SCAN+U single point, 19 runs (40 atoms, 24 k-points, spin-polarised): 13 to 34 s each on 16 vCPUs (AMD EPYC), summing to 6.5 min.", "UppASD, classical Heisenberg Monte Carlo temperature scan with the model's ground state and spin waves (4 spins and 26 couplings per cell, supercells of some thousands of spins): 16 s on 16 vCPUs (Intel Xeon).", "UppASD, classical Heisenberg Monte Carlo temperature scan on a larger sample (a supercell of some tens of thousands of spins): 95 s on 16 vCPUs (Intel Xeon).", "Together these used 2.4 vCPU-hours."]}}